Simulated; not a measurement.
{"formula": "Mg3Ag2Zn9", "space_group": "Immm", "property": "Bader charges", "method": {"name": "r²SCAN, with Bader's analysis of the density", "program": "our DFT code", "known_error": "In our tests on over 100 crystals, our DFT code's and VASP's mean charges of an element differed by 0.01 e in the median, and by about 0.3 e at most, in perchlorates, where our DFT code's match a calculation with all the electrons."}, "notes": ["Sites are numbered by element in the order of the structure's list, and are given only where an element's atoms differ by 0.05 e or more.", "A Bader charge is not an oxidation state: in a salt it's usually smaller, and in an alloy it also counts how the atoms share the space.", "Our own script averages the atoms' charges, and gives any maximum of the density on a bond between two like atoms of a non-metal or metalloid to those atoms.", "Electrons between the atoms, as in an electride, count as an atom's unless the density has a maximum there."], "values": {"mean_charges_e": {"Mg": 1.56, "Ag": -0.64, "Zn": -0.38}, "charges_of_unlike_sites_e": {"Mg1": 1.49, "Mg2": 1.6, "Zn1": -0.04, "Zn2": -0.42, "Zn3": -0.42}, "mean_basin_volumes_Å3": {"Mg": 7.3, "Ag": 21.7, "Zn": 18.9}}, "structure": {"cell": {"a": 4.308, "b": 8.635, "c": 12.636}, "sites": [["Mg", "2a", 0, 0, 0], ["Mg", "4i", 0, 0, 0.3005], ["Ag", "4h", 0, 0.1919, 0.5], ["Zn", "2d", 0.5, 0, 0.5], ["Zn", "8l", 0, 0.27, 0.1263], ["Zn", "8l", 0, 0.3554, 0.3198]], "relaxed_in": "r²SCAN", "starting_structure": "a calculated one from the Alexandria database"}, "ground_state": {"method": "r²SCAN", "program": "our DFT code", "energy_above_hull_meV_per_atom": 92, "magnetic_order": "none"}, "run_times": {"this_property": ["Our DFT code, r²SCAN single point with Bader charges (14 atoms, 400 k-points): 19 s on 16 vCPUs (Intel Xeon)."]}}